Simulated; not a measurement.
{"formula": "SrAgScTe3", "space_group": "Pnma", "property": "orbital make-up of the electronic states", "method": {"name": "r²SCAN+rVV10, with Löwdin's projections of the states", "program": "our DFT code", "known_error": "In our tests on 61 crystals, our DFT code and VASP agreed within 0.05 eV on a centre and 1 point on a share nine times in ten, but another choice of orbitals often changes a share by 10 to 60% of itself, and typically moves a centre by 0.1 eV, or by 0.3 for an early metal's d and 0.7 for a metal's p."}, "notes": ["Our DFT code projects the states on free atoms' orbitals, made orthogonal by Löwdin's method, and our own script averages over energy, so counts and shares are approximate.", "A shell's centre is the mean energy of the middle 80% of its filled states, over all its element's atoms, and its marks are the means around their 10% and 90% points. Its count includes its share of the bonds, so a formally empty shell has one too.", "Energies are from the valence-band top, and states are counted down to −12 eV, or −17 for Sc 3d, Te 5s and Te 5p. A shell may have gaps between its marks, so its centre is a mean and needn't be a level. Weight in a distant band can pull a mark far out, and the centre too.", "The shares of the highest filled and the lowest empty state are means over any states that are degenerate with them. Those within 0.3 eV can differ, since a flatter band nearby can outweigh that state.", "The rest of the states lies in shells that aren't named, such as most elements' outer s, or in no orbital, as between the atoms. Most metals' empty p shells aren't projected on, so their neighbours' counts and shares take in part of that weight.", "The empty d shell of Sr is projected on for the shares, and not for the counts.", "The d shells of Sr and Sc are wide enough to take in part of the neighbours' states, so their weight in the filled states can be too high.", "These states are calculated without spin–orbit coupling, which would split Te 5p.", "The remaining notes are on the crystal's structure and ground state.", "r²SCAN+rVV10 puts Cu's and Ag's filled d levels too high, so such a compound's gap is typically 0.6 to 1.1 eV too narrow, and can close.", "With spin–orbit coupling a gap in r²SCAN+rVV10 is usually too narrow, so it needn't be nearer the real one than the gap without."], "caution": "The crystal's structure or ground state is in some doubt; see the notes after the results.", "structure": {"cell": {"a": 14.368, "b": 4.301, "c": 11.276}, "sites": [["Ag", "4c", 0.0075, 0.25, 0.0859], ["Sr", "4c", 0.2756, 0.25, 0.5511], ["Sc", "4c", 0.4871, 0.25, 0.8296], ["Te", "4c", 0.1172, 0.25, 0.8683], ["Te", "4c", 0.1451, 0.25, 0.2616], ["Te", "4c", 0.3987, 0.25, 0.0643]], "relaxed_in": "r²SCAN+rVV10", "starting_structure": "a calculated one from the Open Quantum Materials Database"}, "values": {"filled_shells": {"Ag 4d": {"electrons_per_atom": 9.9, "centre_eV": -4.62, "lower_mark_eV": -5.3, "upper_mark_eV": -2.9}, "Sc 3d": {"electrons_per_atom": 1.7, "centre_eV": -2.49, "lower_mark_eV": null, "upper_mark_eV": -1.2}, "Te 5s": {"electrons_per_atom": 1.8, "centre_eV": -11.08, "lower_mark_eV": -11.6, "upper_mark_eV": -9.2}, "Te 5p": {"electrons_per_atom": 4.9, "centre_eV": -2.55, "lower_mark_eV": -4.5, "upper_mark_eV": -1.0}}, "shares_within_0.3_eV_of_the_valence_band_top_percent": {"Te 5p": 80, "Ag 4d": 9, "Sc 3d": 5, "Sr 4d": 3, "the rest": 2}, "shares_within_0.3_eV_of_the_conduction_band_bottom_percent": {"Sc 3d": 74, "Sr 4d": 13, "Te 5p": 6, "Te 5s": 1, "the rest": 7}, "shares_of_the_highest_filled_state_percent": {"Te 5p": 85, "Ag 4d": 9, "Sc 3d": 3, "Sr 4d": 1, "the rest": 1}, "shares_of_the_lowest_empty_state_percent": {"Sc 3d": 69, "Sr 4d": 17, "Te 5p": 4, "Ag 4d": 1, "Te 5s": 1, "the rest": 8}}, "ground_state": {"method": "r²SCAN+rVV10", "program": "our DFT code", "energy_above_hull_meV_per_atom": 0, "magnetic_order": "none"}, "notes_on_the_results": {"notes": ["Part of Sc 3d lies far down, among the s bands, which pull its lower mark down to −7.0 eV, so that isn't given as a value.", "The remaining notes are on the crystal's structure and ground state.", "The ground state's band edges weren't searched for again with spin–orbit coupling, so its gap with that may be too wide."]}, "run_times": {"this_property": ["Our DFT code, r²SCAN+rVV10 single point with density of states, 2 runs (24 atoms, 63 k-points, 260-point k-mesh for the density of states): 86 to 98 s each on 16 vCPUs (AMD EPYC).", "Of these, the runs added for the analysis of the shells (methods run: r²SCAN+rVV10) used 26 vCPU-minutes.", "Of these, the runs added for the analysis of the band edges (methods run: r²SCAN+rVV10) used 23 vCPU-minutes.", "A calculation may also rest on runs that weren't added for it."]}}